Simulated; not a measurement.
{"property": "capture of carriers at a defect's level", "host": "wurtzite GaN", "formula": "GaN", "space_group": "P6_3mc", "defect": "an interstitial Ga", "symbol": "Ga_i", "level": "(+3/+2)", "series": ["Capture at the levels of Ga_i in wurtzite GaN", "Capture at the (+3/+2) level of Ga_i in wurtzite GaN, alone and with a neighbouring defect", "Capture at the (+3/+2) level of interstitials in wurtzite GaN", "Capture at the (+3/+2) level of interstitial Ga, in several hosts"], "method": "Every value is calculated by DFT, and not measured, in our plane-wave PAW DFT code. Each is under its method's name: the screened hybrid HSE06; DD-r²SCAN, which is r²SCAN with a share of 1/ε∞ = 0.184 of unscreened exact exchange; the middle-range hybrid HISS; or plain r²SCAN, whose gap is too narrow. The cell has 156 sites, on r²SCAN's lattice, with one mean-value k-point and smooth cutoffs centred on 480 eV (HSE06 and HISS) and 510 eV (DD-r²SCAN and r²SCAN). Each charge's start came from a search of many sites, shapes and spins in r²SCAN and HSE06, on an earlier build. HSE06 relaxed those starts. To find two states that a downhill path joins, one charge's structure is then given the other charge and relaxed. Each method relaxed both states at those spins, and followed each along the line through the minima, with closed shells kept unpolarised. Lower electronic states were searched for at both minima's structures, and not at the other points. The points take a looser SCF tolerance than the default, which moved a test's energy by under 0.2 meV. Where the carrier leaves its orbital on the defect, the difference of the two curves is extended as a straight line. Levels have Kumagai and Oba's correction (Phys. Rev. B 89, 195205), and count from that method's own band edges. The ions beyond the cell are added, as a second vibration that a point charge displaces, to the relaxation energies, Huang–Rhys factors, light, barriers and cross-sections. Cross-sections follow Alkauskas, Yan and Van de Walle (Phys. Rev. B 90, 075202), on each method's anharmonic curves. All take HSE06's electron–phonon coupling with the bands within 26 meV of the edge, uncorrected for the cell's charge, and a point charge's Sommerfeld factor at HSE06's harmonic mean mass. That analysis is by our own code. There is no spin–orbit coupling, dispersion term, vibrational entropy or narrowing of the gap by vibrations.", "lab_check": {"result": "This kind missed most of the marks that were set before it was compared with measurements. Only its levels passed. The figures are HSE06's, mostly for Si, Ge and GaN, and no gate oxide or silicon nitride was checked.", "levels": "Passed in HSE06 and DD-r²SCAN, and missed in the other two. 55 of 57 were found, and missed by 0.13 eV on average (10% of the gap), and by up to 0.67. DD-r²SCAN's missed by 0.13, HISS's by 0.18 and r²SCAN's by 0.28. Differences within a host missed by 0.14 eV, which is 90% of their mean size, though those over 0.2 eV had the right sign in 93% of pairs. The only three in oxides (Ga₂O₃ and ZnO) were all about 0.4 eV too shallow (34 to 71% of their depth). HSE06's gaps of GaN and AlN are 8% too narrow, and the other hybrids' 5 to 16% too wide. Oxides' gaps may be further off.", "relaxation_energies": "Missed. 20 were too large by 0.17 eV on average (53% of the measured mean), as an offset and not a factor, and the other hybrids' were larger still. In GaN about 0.07 eV of that comes from how the measured ones are defined. Changes within a host were good to 28%, and those over 0.1 eV had the right sign in 96% of pairs. Ten phonon energies were 37% too low, largely as they leave out the ions beyond the cell.", "light": "Missed. All 16 energies were too low, by 0.45 eV on average (17%; DD-r²SCAN's missed by 12% and HISS's by 11%) and by up to 1.3 in ZnO, though changes over 0.2 eV within a host all had the right sign. Ten widths in GaN were within 11% on average, but their order was unreliable.", "cross_sections": "Missed badly. 30 of 44 got a value. The 16 that release under three times their relaxation energy were off by a median factor of 10, and by up to 10⁵. The other 14 were off by a median factor of about 6,000, and by up to 10¹⁰ or more, nearly all too low, as were all 7 at attractive centres.", "barriers": "Missed. The cross-sections' own had a value for only 11, which missed by 0.02 eV on average, or as much as their size. Of the 16 classical barriers on the curves, 8 were under 0.1 eV, and the rest were 0.12 to 2.3 eV. So a high barrier or a small cross-section here doesn't show that the real capture is slow."}, "known_error": "A random sample, of 69 levels of 25 defects, was repeated in HSE06 in a cell about twice as large, at one k-point. In gaps over 2 eV the levels moved by 0.3% of the gap on average, the relaxation energies by 1.5% of their mean and the barriers by 5% of theirs. In narrower gaps those were 1.3%, 7% and 27%, the last mostly in a few cases. Cross-sections typically moved under twofold, but at worst by over 10⁵ (in Ge). By the later, fuller set of those repeats, about one in nine distances between the minima, and one in seven Huang–Rhys factors, moved by 10% or more. Searching 26 crossings in all coordinates changed their barriers by about 20% of their mean, and lowered 5 by over 0.1 eV. In a small cell, VASP's HSE06 repeated 172 sums of the two relaxation energies to 0.3% of their mean in the wider gaps, and to 0.5% in the narrower. In one more it ended in another electronic state, and was 55% higher. A barrier that rests on an extended curve is rough. Searching 61 defects again, with three times the random moves, found a lower state at 7 of their 183 stable charges (4%).", "definitions": "Q is the mass-weighted distance along the straight line from the higher charge's minimum (x = 0) to the lower's (x = 1). A charge's relaxation energy is its energy at the other's structure above its own minimum. Its phonon energy is from the cell's curvature along Q about that minimum, and its Huang–Rhys factor counts the phonons in its relaxation. A barrier on the curves is the least classical energy at which the two states meet, with the carrier at its band's edge. Tunnelling or a crossing off the line can make a real activation energy far lower, and a repulsive centre's field adds to it. Marcus's is (released − λ)²/4λ, for the mean relaxation energy λ, where the two are within twofold. A capture is inverted if it releases more than the final charge's relaxation energy. Light's energies are vertical ones, between the level and that band's edge. They're given where they lie in the gap and both charges keep the carrier on the defect, and don't show that it glows. A width is at half height, for a Gaussian. It takes one vibration along the line for all those in the cell, and so is narrower than they would give wherever soft and stiff ones both take part. A cross-section is for direct capture by many phonons alone, into one final structure, and is the coefficient over √(3kT/m), with the density-of-states mass. It leaves out capture through excited or hydrogen-like states, other vibrations, Auger capture and light, so a real one can be far larger. The carrier is taken to be in its band, though many oxides trap holes by themselves. A host's atom between the sites, with an empty site beside it, has sometimes just swung aside by about 1 Å, with its bonds whole. A small v is a vacancy.", "band_gap_eV": {"HSE06": 3.21, "DD-r²SCAN": 3.69, "HISS": 4.06, "r²SCAN": 2.36}, "level_above_valence_band_eV": {"HSE06": 1.99, "DD-r²SCAN": 2.15, "HISS": 2.36, "r²SCAN": 1.35}, "distance_between_the_minima_u½Å": {"HSE06": 2.92, "DD-r²SCAN": 2.94, "HISS": 2.71, "r²SCAN": 2.78}, "longest_move_of_an_atom_Å": {"HSE06": 0.17, "DD-r²SCAN": 0.17, "HISS": 0.15, "r²SCAN": 0.16}, "part_of_each_relaxation_energy_from_ions_beyond_the_cell_eV": 0.14, "states": [{"charge": 3, "net_spin_μB": 0, "structure_in_HSE06": "One Ga lies between the sites, with 6 N at 1.94 to 2.49 Å and 6 Ga at 2.42 to 2.58 Å. Only an atom's twelve nearest neighbours are counted, and others may be as near as the last.", "relaxation_energy_eV": {"HSE06": 0.79, "DD-r²SCAN": 0.82, "HISS": 0.86, "r²SCAN": 0.72}, "phonon_energy_meV": {"HSE06": 26, "DD-r²SCAN": 26, "HISS": 29, "r²SCAN": 25}, "Huang_Rhys_factor": {"HSE06": 27.0, "DD-r²SCAN": 28.0, "HISS": 26.0, "r²SCAN": 24.0}}, {"charge": 2, "net_spin_μB": 1, "structure_in_HSE06": "One Ga lies between the sites, with 3 N at 1.94 to 1.95 Å and 6 Ga at 2.43 to 2.51 Å.", "relaxation_is_a_rough_one_from_an_extended_curve_in": "HSE06, DD-r²SCAN and r²SCAN", "relaxation_energy_eV": {"HSE06": 0.82, "DD-r²SCAN": 0.9, "HISS": 0.94, "r²SCAN": 0.72}, "phonon_energy_meV": {"HSE06": 28, "DD-r²SCAN": 29, "HISS": 31, "r²SCAN": 27}, "Huang_Rhys_factor": {"HSE06": 26.0, "DD-r²SCAN": 28.0, "HISS": 27.0, "r²SCAN": 23.0}}], "electron_capture": {"reaction": "Ga_i(+3) + e⁻ → Ga_i(+2)", "centre": "attractive", "energy_released_eV": {"HSE06": 1.22, "DD-r²SCAN": 1.54, "HISS": 1.7, "r²SCAN": 1.01}, "barrier_rests_on_an_extended_curve_in": "HSE06, DD-r²SCAN, HISS and r²SCAN", "barrier_on_the_curves_eV": {"HSE06": 0.05, "r²SCAN": 0.03}, "Marcus's_barrier_eV": {"HSE06": 0.05, "DD-r²SCAN": 0.13, "HISS": 0.18, "r²SCAN": 0.03}, "emitted_light_eV": {"HISS": 0.76}, "its_width_at_0_K_eV": {"HISS": 0.44}, "absorbed_light_that_frees_the_carrier_eV": {"HSE06": 2.01, "DD-r²SCAN": 2.36, "HISS": 2.56, "r²SCAN": 1.73}, "doubts_on_the_cross_section": "A value over 2.1e-13 cm² passes what s-wave scattering allows at 300 K, so it only shows that the capture is very fast.", "direct_multiphonon_cross_section_at_300_K_cm²": {"HSE06": 1.4e-12, "DD-r²SCAN": 2.7e-13, "HISS": 6.7e-14, "r²SCAN": 2.4e-12}, "its_range_among_the_hybrids_in_decades": 1.3, "in_HSE06": {"coupling_eV_per_u½Å": 0.15, "coupling_taken_at": "Ga_i(+2)", "Sommerfeld_factor_at_300_K": 22.0, "coefficient_at_300_K_cm³_per_s": 3.7e-05, "cross_section_cm²": {"150 K": 1.8e-12, "450 K": 1.3e-12}, "its_activation_energy_near_300_K_eV": -0.01}}, "hole_capture": {"reaction": "Ga_i(+2) + h⁺ → Ga_i(+3)", "centre": "repulsive", "energy_released_eV": {"HSE06": 1.99, "DD-r²SCAN": 2.15, "HISS": 2.36, "r²SCAN": 1.35}, "Marcus's_barrier_eV": {"HSE06": 0.44, "DD-r²SCAN": 0.48, "HISS": 0.59, "r²SCAN": 0.14}, "emitted_light_eV": {"HSE06": 1.2, "DD-r²SCAN": 1.33, "HISS": 1.5, "r²SCAN": 0.63}, "its_width_at_0_K_eV": {"HSE06": 0.39, "DD-r²SCAN": 0.4, "HISS": 0.42, "r²SCAN": 0.38}, "absorbed_light_that_frees_the_carrier_eV": {"HISS": 3.3}, "doubts_on_the_cross_section": "The coupling along the line is very weak, as it is where symmetry forbids it, so other vibrations, or a band just past the edge, may carry the capture. A point charge overstates the repulsion of so heavy or weakly screened a carrier.", "direct_multiphonon_cross_section_at_300_K_cm²": {"HSE06": "under 1e-24", "DD-r²SCAN": "under 1e-24", "HISS": "under 1e-24", "r²SCAN": "under 1e-24"}, "in_HSE06": {"coupling_eV_per_u½Å": 0.0007, "coupling_taken_at": "Ga_i(+2)", "Sommerfeld_factor_at_300_K": 7.2e-05}}, "agreement_between_methods": {"the_level_lies": {"in the gap's upper half": "HSE06, DD-r²SCAN, HISS and r²SCAN"}, "the_lower_barrier_on_the_curves_is": {"the electron's": "HSE06, DD-r²SCAN, HISS and r²SCAN"}, "the_electron's_capture_is": {"inverted": "HSE06, DD-r²SCAN, HISS and r²SCAN"}, "the_hole's_capture_is": {"inverted": "HSE06, DD-r²SCAN, HISS and r²SCAN"}, "range_of_λ_among_the_hybrids_as_percent_of_its_mean": 11}, "atoms_in_HSE06": {"orbital_that_takes_the_carrier": "By Löwdin's projections at x = 0.5 and one k-point, which can make like atoms differ, it has 34% on Ga1 (mostly s), 7% on N5 (mostly p), 7% on N6 (mostly p), 7% on N4 (mostly p), 5% on N2 (mostly p) and 5% on N3 (mostly p), and 6% on the half of the atoms that is furthest from the defect.", "bonds_and_near_distances_that_change_most_Å_from_+3_to_+2": ["Ga3–N2 2.137 → 2.231", "Ga4–N3 2.138 → 2.230", "Ga2–N1 2.139 → 2.228", "Ga7–N3 2.069 → 1.998", "N1–Ga5 2.069 → 1.999", "N2–Ga6 2.069 → 2.000"], "columns": "atom | place at x = 0, in Å from the defect's middle | move to x = 1, in Å | moments at x = 0 and 1, in μB | Bader charges likewise", "nearest_atoms": ["Ga1 | 0.00 0.00 0.00 | 0.00 0.00 0.17 | 0.00 0.28 | 1.62 1.13", "N1 | -1.52 0.88 0.81 | -0.04 0.02 0.09 | 0.00 0.07 | -1.70 -1.69", "N2 | 1.52 0.88 0.81 | 0.04 0.02 0.09 | 0.00 0.07 | -1.70 -1.69", "N3 | 0.00 -1.76 0.81 | 0.00 -0.04 0.09 | 0.00 0.07 | -1.70 -1.69", "Ga2 | -1.76 1.02 -1.31 | 0.10 -0.06 -0.01 | 0.00 0.03 | 1.64 1.62", "Ga3 | 1.77 1.01 -1.31 | -0.10 -0.06 -0.01 | 0.00 0.03 | 1.64 1.62", "Ga4 | 0.00 -2.04 -1.31 | 0.00 0.12 -0.01 | 0.00 0.03 | 1.64 1.62", "N4 | -1.55 -0.90 -1.71 | -0.08 -0.04 -0.10 | 0.00 0.07 | -1.67 -1.66", "N5 | 0.01 1.80 -1.71 | 0.00 0.09 -0.10 | 0.00 0.07 | -1.67 -1.66", "N6 | 1.56 -0.90 -1.71 | 0.08 -0.04 -0.10 | 0.00 0.07 | -1.67 -1.66", "Ga5 | -3.21 1.86 1.49 | 0.01 -0.01 0.01 | 0.00 0.01 | 1.70 1.70", "Ga6 | 3.22 1.86 1.49 | 0.00 0.00 0.02 | 0.00 0.01 | 1.70 1.70", "Ga7 | 0.00 -3.72 1.49 | 0.00 0.01 0.01 | 0.00 0.01 | 1.70 1.70"]}, "curves_in_HSE06": {"columns": "x | Q in u½Å | the cell's energy in eV above its own minimum, of Ga_i(+3) | of Ga_i(+2). Brackets mark a point that the curve leaves out, as one charge's electrons are changing their state there or before it, and a dash one that wasn't obtained.", "points": ["-1.82 | -5.33 | 2.635 | –", "-1.38 | -4.03 | 1.424 | –", "-0.93 | -2.71 | 0.615 | (1.578)", "-0.46 | -1.34 | 0.146 | (1.059)", "0.00 | 0.00 | 0.000 | (0.648)", "0.25 | 0.73 | 0.041 | 0.397", "0.50 | 1.46 | 0.164 | 0.185", "0.75 | 2.19 | 0.366 | 0.048", "1.00 | 2.92 | 0.649 | 0.000", "1.43 | 4.18 | 1.322 | 0.148", "1.86 | 5.45 | 2.239 | 0.605", "2.31 | 6.75 | 3.436 | 1.402", "2.78 | 8.12 | 4.978 | 2.600"]}, "host_crystal": {"primitive_cell_Å": ["3.1839 0.0000 0.0000", "-1.5920 2.7574 0.0000", "0.0000 0.0000 5.1846"], "supercell_matrix": [[3, -1, 1], [-2, -3, 2], [1, -2, -2]], "nearest_image_Å": 12.6, "means_over_directions_in_r²SCAN": {"optical_permittivity": 5.43, "static_permittivity": 9.95, "mean_longitudinal_optical_phonon_meV": 91}, "masses_of_one_band_and_valley_in_HSE06": {"electron": {"density_of_states": 0.2, "harmonic_mean": 0.2}, "hole": {"density_of_states": 1.4, "harmonic_mean": 0.51}}}, "run_times": ["HSE06 relaxation and search for lower electronic states in our DFT code, 3 runs (157 atoms): 19 to 23 s each on one H200.", "HSE06 in our DFT code: both charges' relaxations, the points of both curves, and the searches for lower electronic states (157 atoms): 149 s on one H200.", "HSE06 relaxation of the perfect supercell, and band edges in the primitive cell, in our DFT code (156 atoms): 19 s on one H200.", "HSE06 electron–phonon couplings with the band edges in our DFT code (157 atoms): 114 s on one H200.", "DD-r²SCAN in our DFT code: both charges' relaxations, the points of both curves, and the searches for lower electronic states (157 atoms): 157 s on one H200.", "DD-r²SCAN relaxation of the perfect supercell, and band edges in the primitive cell, in our DFT code (156 atoms): 17 s on one H200.", "HISS in our DFT code: both charges' relaxations, the points of both curves, and the searches for lower electronic states (157 atoms): 194 s on one H200.", "HISS relaxation of the perfect supercell, and band edges in the primitive cell, in our DFT code (156 atoms): 28 s on one H200.", "r²SCAN in our DFT code: both charges' relaxations, the points of both curves, and the searches for lower electronic states (157 atoms): 557 s on 32 vCPUs (AMD EPYC).", "r²SCAN relaxation of the perfect supercell, and band edges in the primitive cell, in our DFT code (156 atoms): 12 s on one H200."]}